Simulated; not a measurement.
{"material": "amorphous Cu₅₉B₂₁Pd₁₃Zr₇", "family": "amorphous metals", "design": {"base": "Cu", "second": "Zr", "second_percent": 7, "third": "Pd", "third_percent": 13, "fourth": "B", "fourth_percent": 21}, "nominal_atomic_percent": {"B": 21.0, "Cu": 59.0, "Pd": 13.0, "Zr": 7.0}, "method": "One cell of this glass, which learned potentials quenched from the melt and DFT then relaxed. One cell's values scatter about the glass's. So fast a quench leaves more disorder than a real glass has, and the composition may really crystallise or unmix. VASP then calculated the cells in r²SCAN at one k-point, without spin. A cell counts as relaxed if no force is over 0.15 eV/Å. For the moduli, our DFT code relaxed the atoms of this cell further, to a tolerance of 0.01 eV/Å, in r²SCAN at one k-point, at VASP's volume and with spin treated as in VASP. No atom moved by more than 0.03 Å. Our DFT code then relaxed the atoms again under each of six strains, at ±1%. A cell gives no moduli if an atom then moves by over 0.15 Å. One k-point is coarse for a metal, so a finer mesh could move the moduli either way. The moduli are Voigt's averages, an upper bound. Neighbours are counted within the mean of their solid-angle shells (but within 0.4 Å of the sum of their covalent radii for a pair of B or P with B, Si, P or Ge), and their means are over the atoms. The mean bond length averages each kind of bond's median. The formation energy is from the elements' crystals and molecules, whose runs had their own cutoff and k-meshes, with no correction.", "check_against_measurements": {"summary": "Against measurements on amorphous metals, this method's mean error, and its root-mean-square error in a change, were: density 3% high and 9% (31 cases); Young's modulus 9% low and 17% (58 cases, and 2 with no value). Over amorphous materials of all sorts, they were 1% high and 2% for 50 bond lengths, and 1% high and 13% for 53 coordination numbers. No formation energy or thermal conductivity was compared. Magnetisations were compared almost only for alloys rich in Fe, Co and Ni. The spins start parallel, so a dilute alloy can keep a moment here and really be no ferromagnet, as Co₄₅Y₅₅ did, with 0.12 T. Moduli for which DFT relaxed the atoms under strain, as here, weren't compared with measurements. In those that were, a learned potential proposed how the atoms shift, which relaxes them less fully, and so gives stiffer values. So this record's method is probably further below measured moduli, on average, than that comparison shows.", "properties": {"density": {"bar": "missed, with an error in a change of 9%, against a bar of 5.5% and 80% for predicting no change", "least_change_taken_as_resolved": "10%"}, "Young's modulus": {"bar": "unchecked", "least_change_taken_as_resolved": "22%"}}}, "atoms_in_the_cell": {"B": 21, "Cu": 59, "Pd": 13, "Zr": 7}, "density_g_per_cm3": 8.484, "youngs_modulus_gpa": 112.725, "mean_coordination": 11.78, "mean_bond_length_angstrom": 2.529, "formation_energy_ev_per_atom": -0.012, "bulk_modulus_gpa": 160.157, "shear_modulus_gpa": 40.763, "failures": [], "structure_from_the_learned_potential": {"cubic_cell_side_angstrom": 10.548, "positions_angstrom": {"B": [[7.311, 7.613, 6.926], [1.591, 7.363, 9.473], [1.185, 0.428, 6.035], [0.552, 5.053, 6.599], [0.333, 2.694, 1.636], [8.538, 0.642, 0.692], [0.565, 3.98, 7.991], [3.32, 4.925, 3.777], [8.916, 5.164, 10.406], [10.071, 3.078, 3.155], [8.487, 7.475, 8.216], [8.637, 5.726, 1.423], [5.941, 9.551, 2.741], [10.193, 8.419, 4.18], [4.471, 1.026, 5.623], [3.326, 7.629, 6.633], [5.79, 7.993, 3.422], [5.232, 1.068, 7.138], [10.499, 2.384, 8.446], [4.132, 1.92, 0.851], [5.497, 3.011, 0.77]], "Cu": [[4.83, 10.479, 1.108], [5.555, 6.468, 9.937], [3.493, 6.75, 8.609], [0.113, 1.159, 0.134], [3.811, 9.058, 3.065], [2.939, 0.53, 9.989], [4.051, 2.889, 6.856], [4.98, 4.744, 8.115], [10.343, 8.235, 8.628], [4.451, 7.504, 4.9], [2.597, 1.503, 4.844], [9.849, 1.037, 2.496], [3.055, 0.768, 7.442], [4.079, 5.378, 5.879], [7.15, 6.695, 2.376], [8.554, 9.261, 7.108], [9.077, 10.111, 9.482], [2.36, 8.921, 8.096], [6.766, 6.809, 5.052], [4.029, 3.556, 2.223], [6.282, 2.867, 3.041], [0.822, 0.307, 8.369], [1.723, 3.278, 3.158], [6.706, 3.918, 9.83], [8.389, 2.219, 4.184], [0.172, 1.906, 4.729], [9.956, 5.772, 8.561], [5.453, 8.016, 1.261], [7.381, 0.476, 2.53], [5.525, 5.145, 3.757], [6.624, 2.848, 7.689], [1.243, 2.353, 6.783], [1.866, 5.277, 9.834], [2.127, 2.646, 8.97], [3.131, 7.109, 0.435], [5.992, 4.95, 1.362], [4.717, 9.492, 7.62], [2.187, 3.027, 0.732], [10.517, 4.566, 4.577], [9.052, 10.47, 4.793], [4.341, 3.203, 4.571], [2.529, 4.644, 7.62], [2.226, 5.369, 1.893], [8.586, 2.046, 9.292], [2.152, 4.058, 5.337], [7.156, 9.519, 0.44], [0.441, 9.052, 6.328], [4.062, 6.624, 2.672], [4.068, 4.485, 10.371], [6.639, 1.371, 0.14], [9.778, 6.718, 3.077], [10.466, 4.751, 2.026], [6.421, 1.936, 5.45], [8.058, 7.147, 10.38], [4.316, 8.91, 9.876], [1.375, 6.825, 7.352], [6.65, 8.415, 8.822], [6.454, 4.467, 5.891], [5.352, 7.087, 7.152]], "Pd": [[3.091, 9.558, 5.584], [4.7, 2.09, 9.205], [10.457, 3.722, 10.134], [6.853, 0.353, 8.203], [9.403, 1.062, 6.978], [0.062, 6.739, 0.401], [0.951, 10.044, 4.013], [1.322, 9.266, 10.452], [7.427, 5.603, 8.075], [8.128, 4.747, 3.769], [8.042, 8.599, 3.624], [1.6, 7.997, 2.311], [4.808, 0.83, 3.527]], "Zr": [[1.752, 6.861, 4.665], [2.214, 0.618, 2.031], [9.038, 3.681, 6.738], [9.36, 6.813, 5.882], [8.339, 3.125, 1.355], [6.24, 9.653, 5.398], [9.74, 9.118, 1.554]]}}, "structure_relaxed_by_dft": {"cubic_cell_side_angstrom": 10.55, "positions_angstrom": {"B": [[7.327, 7.698, 6.914], [1.82, 7.519, 9.616], [1.035, 0.495, 6.024], [0.634, 5.074, 6.536], [0.219, 2.73, 1.722], [8.663, 0.556, 0.827], [0.605, 4.103, 8.013], [3.408, 4.865, 3.741], [7.446, 5.454, 0.415], [9.902, 3.153, 3.218], [8.551, 7.482, 8.115], [8.878, 5.813, 1.182], [5.999, 9.544, 2.689], [10.239, 8.426, 4.268], [4.455, 0.993, 5.64], [3.319, 7.528, 6.587], [5.809, 7.958, 3.356], [5.153, 0.914, 7.156], [10.477, 2.516, 8.423], [3.842, 2.034, 0.562], [5.444, 2.681, 0.78]], "Cu": [[4.867, 0.082, 1.02], [5.762, 6.399, 9.991], [3.579, 6.875, 8.621], [0.046, 1.288, 0.145], [3.92, 9.08, 3.049], [2.836, 0.549, 9.871], [4.176, 2.891, 6.927], [5.041, 4.868, 8.049], [10.39, 8.216, 8.585], [4.514, 7.531, 4.876], [2.603, 1.467, 4.861], [9.827, 1.081, 2.542], [2.963, 0.823, 7.386], [4.154, 5.436, 5.834], [7.089, 6.528, 2.242], [8.691, 9.294, 7.071], [9.001, 10.012, 9.605], [2.318, 8.991, 8.08], [6.765, 6.755, 5.085], [3.932, 3.303, 2.233], [6.295, 2.783, 3.012], [0.679, 0.421, 8.31], [1.673, 3.215, 3.175], [6.566, 3.886, 9.86], [8.367, 2.137, 4.294], [0.224, 1.897, 4.656], [9.996, 5.85, 8.436], [5.371, 8.054, 1.195], [7.393, 0.493, 2.62], [5.605, 5.032, 3.762], [6.714, 2.924, 7.749], [1.21, 2.468, 6.757], [1.801, 5.323, 9.657], [2.155, 2.699, 8.964], [3.454, 6.489, 0.426], [5.667, 4.768, 1.357], [4.676, 9.688, 8.259], [1.967, 3.174, 0.738], [0.068, 4.632, 4.543], [9.239, 10.296, 4.708], [4.374, 3.143, 4.595], [2.623, 4.672, 7.56], [2.167, 5.4, 2.128], [8.655, 2.041, 9.211], [2.24, 4.078, 5.29], [7.228, 9.436, 0.699], [0.519, 9.063, 6.31], [4.186, 6.566, 2.72], [3.961, 4.137, 10.132], [6.874, 1.246, 0.064], [9.81, 6.721, 3.072], [10.435, 4.758, 2.024], [6.388, 1.918, 5.546], [8.318, 7.238, 10.21], [3.57, 8.812, 10.362], [1.461, 6.845, 7.329], [6.77, 8.527, 8.876], [6.457, 4.397, 5.892], [5.36, 7.355, 7.17]], "Pd": [[3.282, 9.53, 5.698], [4.898, 1.781, 9.188], [10.301, 3.867, 10.117], [7.001, 0.406, 7.965], [9.374, 1.163, 6.769], [0.204, 6.768, 0.43], [1.189, 9.938, 3.989], [1.061, 9.421, 10.377], [7.429, 5.656, 8.017], [8.174, 4.711, 3.86], [7.959, 8.494, 3.56], [1.92, 8.03, 2.076], [4.851, 0.779, 3.573]], "Zr": [[1.816, 6.939, 4.587], [2.196, 0.67, 1.925], [9.064, 3.758, 6.694], [9.374, 6.825, 5.827], [8.273, 3.173, 1.308], [6.257, 9.653, 5.496], [9.843, 9.112, 1.75]]}}, "run_times": ["tight r²SCAN relaxation in our DFT code, 6 runs (100 atoms): 21 to 67 s each on 16 vCPUs (AMD EPYC, Intel Xeon).", "r²SCAN relaxations in our DFT code at a strain of each sign, 25 runs (100 atoms): 46 to 192 s each on 16 vCPUs (AMD EPYC, Intel Xeon)."]}